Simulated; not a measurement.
{"formula": "K2Mg(CO3)2", "space_group": "R-3m", "property": "the elastic constants, and the bulk, shear and Young's moduli", "method": {"name": "small strains, starting from the crystal as relaxed in r²SCAN+rVV10", "program": "our DFT code", "run_in": "r²SCAN+rVV10", "as_run": ["Our DFT code strained the relaxed crystal, in r²SCAN+rVV10."], "by_quantity": ["bulk modulus: r²SCAN+rVV10, Hill's mean"], "in_general": "The cell is strained slightly along each independent direction, its atoms are relaxed, and the elastic constants are read from the stresses, in the ground state's own method and magnetic order. The moduli are Hill's means for a dense polycrystal at 0 K. They say how a perfect crystal gives at first, and nothing of when it yields or breaks. Our DFT code, VASP or ABINIT gives the forces and stresses, and our own scripts fit the constants to them. Outside our DFT code they also relax the atoms, and they correct VASP's stress for its cutoff."}, "notes": ["Our DFT code strained the relaxed crystal, in r²SCAN+rVV10."], "caution": "Some of these results are doubtful; see the notes after them.", "structure": {"cell": {"a": 5.142, "c": 16.901}, "sites": [["K", "6c", 0, 0, 0.2103], ["Mg", "3a", 0, 0, 0], ["C", "6c", 0, 0, 0.4047], ["O", "18h", 0.1446, 0.8554, 0.594]], "relaxed_in": "r²SCAN+rVV10", "starting_structure": "a calculated one from the Materials Project"}, "values": {"bulk_modulus_in_GPa": 70, "shear_modulus_in_GPa": 27, "Young's_modulus_in_GPa": 71}, "notes_on_the_results": {"notes": ["Elastic constants in GPa (atoms relaxed under strains of about 1%, x along a and y in the plane of a and b): C₁₁ = 191, C₁₂ = 59.1, C₁₃ = 36.1, C₃₃ = 69.6, C₄₄ = 7.7, C₁₄ = 1.6.", "A polycrystal, by Hill's mean: bulk modulus 69.9 GPa, shear modulus 26.6 GPa, Young's modulus 70.7 GPa, Poisson's ratio 0.33. The crystal is so anisotropic that the mean is only a rough guide, since Reuss's and Voigt's bounds put the shear modulus between 15.5 and 37.7 GPa."]}, "run_times": {"this_calculation": ["Our DFT code, r²SCAN+rVV10 relaxation in a fixed cell for the elastic constants, 5 runs (11 atoms, 196 k-points): from 5 s (1 step) to 19 s (6 steps) on 16 vCPUs (Intel Xeon), summing to 59 s."]}}